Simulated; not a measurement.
{"formula": "Ag7Au", "space_group": "Fm-3m", "property": "plasma frequency and Fermi velocity", "method": {"name": "r²SCAN", "program": "The DFT code and BoltzTraP2 26.3.1", "known_error": "In our tests on 28 metals, its plasma frequencies missed the measured ones by 13% in the median and were mostly too high, most of all in the magnets Fe and FeSn, at 1.7 and 2.6 times the measured."}, "notes": ["BoltzTraP2 interpolated the bands from 6851 irreducible k-points. The sums over the Fermi surface are at 300 K, without spin–orbit coupling. The plasma frequency is Drude's, unscreened. All electrons are taken to have one mean free path λ, which isn't calculated. Correlations that make electrons heavier are left out."], "values": {"plasma_frequency_eV": 8.82, "rms_fermi_velocity_1e5_m_per_s": 14.1, "resistivity_times_mean_free_path_1e-16_ohm_m2": 9.15}, "structure": {"cell": {"a": 8.211}, "sites": [["Ag", "4a", 0, 0, 0], ["Ag", "24d", 0, 0.25, 0.25], ["Au", "4b", 0.5, 0.5, 0.5]], "relaxed_in": "r²SCAN", "starting_structure": "a calculated one from the Alexandria database"}, "ground_state": {"method": "r²SCAN", "program": "dft", "energy_above_hull_meV_per_atom": 1, "magnetic_order": "none"}, "notes_on_the_results": {"notes": ["On their own k-mesh, these sums have 0.26 states per eV and atom at the Fermi level."]}, "run_times": {"this_property": ["r²SCAN single point with band energies, 3 runs (8 atoms, 7×7×7 k-mesh): from 10 s (bands at 29 k-points) to 17 s (bands at 145 k-points) on 4 vCPUs (AMD EPYC), summing to 41 s.", "r²SCAN single point with band energies, 19 runs (8 atoms, 7×7×7 k-mesh): from 9 s (bands at 320 k-points) to 58 s (bands at 856 k-points) on 16 vCPUs (AMD EPYC), summing to 5.5 min.", "BoltzTraP2, band interpolation and Boltzmann transport, 6 runs (8 atoms, 5 bands): from 9 s (29 irreducible k-points) to 97 s (2,456 irreducible k-points) on 4 vCPUs (AMD EPYC), summing to 2.7 min.", "BoltzTraP2, band interpolation and Boltzmann transport (8 atoms, 5 bands, 6,851 irreducible k-points): 8.6 min on 32 vCPUs (AMD EPYC).", "Together these used 6.2 vCPU-hours."]}}